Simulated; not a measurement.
{"formula": "ZnGa2O4", "space_group": "Fd-3m", "property": "an insulator's quasiparticle gap, as photoemission measures it", "method": {"name": "a repeat of G₀W₀, starting from the crystal as relaxed in r²SCAN", "program": "VASP 6.6.1", "settings": {"start": "r²SCAN"}, "as_run": ["G₀W₀ was repeated only on a coarser k-mesh and with the smaller bases, with no estimate of the repeat's own error. The corrections for finer meshes and for the largest basis are our DFT code's in both results, and are unchecked."], "by_quantity": ["band gap, least direct gap: G₀W₀ from r²SCAN"], "the_first_calculation_in_general": "One step of many-body perturbation theory corrects a starting functional's band edges for screened exchange and correlation. Excitons, phonons and spin–orbit coupling, which usually lower absorption edges, are left out. Started from r²SCAN it averaged 0.1 eV above 24 simple solids' measured gaps, and started from HSE06 0.3, scattering by 0.2. From r²SCAN, shallow filled d levels left gaps too narrow, by 1.4 eV in CuCl and 0.5 in ZnO, probably partly because our basis is incomplete. Our DFT code calculates the quasiparticle levels. Our own scripts extrapolate them in plane waves and k-points, interpolate the corrections onto the crystal's denser bands, and for heavy atoms may estimate spin–orbit coupling from its effect in r²SCAN."}, "notes": ["VASP repeated G₀W₀ from r²SCAN on the ground state's structure, with its own PAW files, on 16 k-points. VASP also repeated the runs that extrapolate the basis, up to a cutoff of 165 eV in the screening, on a coarse mesh. The corrections for finer meshes and higher cutoffs are our DFT code's."], "caution": "Some of these results are doubtful; see the notes after them.", "structure": {"origin_choice": 2, "cell": {"a": 8.328}, "sites": [["Zn", "8a", 0.125, 0.125, 0.125], ["Ga", "16d", 0.5, 0.5, 0.5], ["O", "32e", 0.2616, 0.2616, 0.2616]], "relaxed_in": "r²SCAN", "starting_structure": "a calculated one from the Materials Project"}, "values": {"band_gap_by_G₀W₀_from_r²SCAN_in_eV": 4.97, "least_direct_gap_by_G₀W₀_from_r²SCAN_in_eV": 5.24, "excess_of_the_least_direct_gap_over_the_band_gap_by_G₀W₀_from_r²SCAN_in_eV": 0.27}, "notes_on_the_results": {"notes": ["Band gap by G₀W₀: 4.97 eV with VASP's runs in place of those of our DFT code, against 4.98 from our DFT code alone. The least direct gap is 5.24 eV, against 5.23.", "G₀W₀ was repeated only on a coarser k-mesh and with the smaller bases, with no estimate of the repeat's own error. The corrections for finer meshes and for the largest basis are our DFT code's in both results, and are unchecked."]}, "run_times": {"this_calculation": ["VASP, G₀W₀@r²SCAN quasiparticle energies with their ground state, 4 runs (14 atoms): from 2.0 min (4 k-points, 432 bands, 105 eV screening cutoff) to 6.5 min (16 k-points, 416 bands, 100 eV screening cutoff) on 16 vCPUs, summing to 13 min."]}}